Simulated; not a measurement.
{"formula": "BaTe4O9", "space_group": "C2/c", "property": "the electronic and static permittivities, Born charges and optical vibrations at Γ", "method": {"name": "the dielectric response, starting from the crystal as relaxed in PBE0", "program": "our DFT code", "run_in": "PBE0", "by_quantity": ["birefringence: PBE0, of the electrons alone, at long wavelengths; in size", "refractive index: PBE0, of the electrons alone, at long wavelengths"], "in_general": "Perturbation theory gives the electronic permittivity and, except in most magnets, the Born charges. Where it can't take the ground state's functional, another stands in. Harmonic vibrations give the ions' part. Against measurements, r²SCAN's electronic permittivity was typically 5% off (HSE06's 2%), at worst 31% high or 66% low, and the top frequency 3%. Across 120 crystals, r²SCAN's static permittivity was typically 4% off below 20, and 21% above. Our DFT code gives the electrons' response and force constants. A repeat uses VASP. Our own scripts take slopes where runs give only forces or Berry phases, impose symmetry and sum rules, find the modes, and apply Gonze and Lee's formulas.", "caveats": ["Those differ slightly, which adds to the error of any difference between the runs, and can by itself fail a check."]}, "caution": "Some of these results are doubtful; see the notes after them.", "structure": {"cell": {"a": 19.977, "b": 4.568, "c": 23.238, "beta": 112.93}, "sites": [["Ba", "8f", 0.2082, 0.2163, 0.1589], ["Te", "8f", 0.0435, 0.3237, 0.6543], ["Te", "8f", 0.0819, 0.3558, 0.5075], ["Te", "8f", 0.1159, 0.1708, 0.2821], ["Te", "8f", 0.1965, 0.0218, 0.451], ["O", "8f", 0.0052, 0.5053, 0.0567], ["O", "8f", 0.0631, 0.2866, 0.183], ["O", "8f", 0.0939, 0.2117, 0.7467], ["O", "8f", 0.1146, 0.2673, 0.4361], ["O", "8f", 0.1267, 0.2651, 0.6404], ["O", "8f", 0.134, 0.3077, 0.0322], ["O", "8f", 0.169, 0.0553, 0.8618], ["O", "8f", 0.2038, 0.2351, 0.2763], ["O", "8f", 0.2381, 0.1831, 0.5497]], "relaxed_in": "PBE0", "starting_structure": "a measured one from the Crystallography Open Database"}, "values": {"electronic_permittivity": 3.75, "static_permittivity": null, "refractive_index": 1.937, "birefringence": 0.178, "lowest_optical_vibration_at_Γ_in_cm⁻¹": null, "highest_vibration_at_Γ_without_the_longitudinal_shift_in_cm⁻¹": null, "highest_vibration_at_Γ_with_the_longitudinal_shift_in_cm⁻¹": null}, "notes_on_the_results": {"notes": ["Our DFT code calculated the response to a field by perturbation theory in PBE0, for the relaxed crystal. The field's k-mesh was a little too coarse. So the response is corrected by two thirds of the change that r²SCAN shows from that mesh to a converged one, since HSE06's electronic permittivity changed by about that share in our tests. Uncorrected, its mean is 3.73.", "Electronic permittivity ε∞, with the ions held: 3.50 along b, and from 3.56 to 4.20 in the plane of a and c, with a mean of 3.75. Well below the gap and above the vibrations, the mean gives a refractive index of 1.937, and the birefringence is 0.178.", "Born charges in e, as means over directions, with their range over an element's sites: Ba +2.77, Te +4.09 to +4.15, O −2.60 to −1.72.", "The run for the vibrations at Γ was stopped at our time limit, so neither they nor the static permittivity are given."], "on_the_method": {"caveats": ["Our DFT code calculated the response to a field by perturbation theory in PBE0, for the relaxed crystal. The field's k-mesh was a little too coarse. So the response is corrected by two thirds of the change that r²SCAN shows from that mesh to a converged one, since HSE06's electronic permittivity changed by about that share in our tests."]}}, "run_times": {"this_calculation": ["Our DFT code, PBE0 DFPT Γ-point phonons with their ground state, unfinished (56 atoms, 12 k-points): 10 h on 32 vCPUs (AMD EPYC).", "Our DFT code, PBE0 single point (56 atoms, 5 k-points): 94 s on 16 vCPUs (Intel Xeon).", "Our DFT code, PBE0 DFPT permittivity and Born charges with their ground state (56 atoms, 5 k-points): 34 min on 32 vCPUs (Intel Xeon).", "Our DFT code, r²SCAN DFPT permittivity and Born charges with their ground state (56 atoms, 5 k-points): 3.6 min on 16 vCPUs (AMD EPYC).", "Our DFT code, r²SCAN DFPT permittivity and Born charges with their ground state (56 atoms, 12 k-points, further k-points of its own for the field's response): 72 s on 16 vCPUs (AMD EPYC).", "Together these used 340 vCPU-hours."]}}